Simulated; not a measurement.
{"formula": "NH4BH4", "space_group": "Pma2", "property": "band gap", "method": {"name": "HSE06, without phonons or spin–orbit coupling, but for the values that name the coupling", "program": "dft", "known_error": "In our tests on crystals of molecules or rare-gas atoms, HSE06's gap was 2 to 4.6 eV narrower than our G₀W₀'s and 3.8 narrower than one measured band gap, though 0.3 above one edge of absorption."}, "notes": ["Coordinates of k are in the reciprocal axes of the conventional cell."], "values": {"band_gap_eV": 6.96, "gap_type": "direct", "valence_top_at": "zone-boundary point k = (0, 0.5, 0)", "conduction_bottom_at": "zone-boundary point k = (0, 0.5, 0)", "least_direct_gap_eV": 6.96, "band_gap_with_spin_orbit_eV": 6.96}, "structure": {"cell": {"a": 8.289, "b": 4.041, "c": 3.99}, "sites": [["N", "2a", 0, 0, 0], ["H", "2c", 0.25, 0.1774, 0.4932], ["H", "2c", 0.25, 0.4888, 0.878], ["H", "4d", 0.0776, 0.1332, 0.1487], ["H", "4d", 0.0659, 0.8407, 0.8515], ["H", "4d", 0.1301, 0.6041, 0.4595], ["B", "2c", 0.25, 0.4704, 0.572]], "relaxed_in": "r²SCAN+rVV10", "starting_structure": "a calculated one from the Materials Project"}, "ground_state": {"method": "r²SCAN+rVV10", "program": "dft", "energy_above_hull_meV_per_atom": 67, "band_gap_eV": 6.07, "magnetic_order": "none"}, "notes_on_the_results": {"notes": ["Spin–orbit coupling doesn't change the gap in r²SCAN on this structure, and so is taken not to change HSE06's."]}, "run_times": {"this_property": ["HSE06 single point with band energies (20 atoms, 75 k-points, bands at 7 k-points): 14 s on 16 vCPUs (AMD EPYC).", "r²SCAN single point, 2 runs (20 atoms): 8 s (64 k-points) and 15 s (294 k-points) on 4 vCPUs (Intel Xeon).", "r²SCAN single point with band energies (20 atoms, 64 k-points, bands at 103 k-points): 6 s on 16 vCPUs (AMD EPYC).", "r²SCAN single point with band energies (20 atoms, 64 k-points, bands at 4 k-points): 16 s on 4 vCPUs (Intel Xeon).", "r²SCAN+SOC single point with band energies (20 atoms, 64 k-points, with a search for the band edges over many further k-points): 10 s on 16 vCPUs (AMD EPYC).", "Together these used 11 vCPU-minutes.", "Of these, the runs added for a study of the band edges with spin–orbit coupling (methods run: r²SCAN, r²SCAN+SOC) used 6.9 vCPU-minutes.", "A calculation may also rest on runs that weren't added for it."]}}